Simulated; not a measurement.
{"formula": "ZnGa1.5Rh0.5O4", "space_group": "Fd-3m", "property": "random alloy", "of": {"alloy": "Zn(Ga1-xRhx)2O4", "x": 0.25}, "method": {"name": "r²SCAN on a special quasirandom cell of 112 atoms, at 0 K and without the entropy of mixing; the gap is HSE06's without spin–orbit coupling, self-consistent on one k-point, plus what a dense mesh adds in the end members, and with degenerate band edges averaged", "program": "The DFT code, and icet 4.0 for the arrangement", "known_error": "In our tests on 13 compounds of Ru, Rh or Os without moments, to which it gave under 2.3 eV, HSE06's gap was always wider than the measured one, by 0.35 eV on average."}, "notes": ["The distances are means over each shared site's 6 nearest atoms.", "Coordinates of k are in the reciprocal axes of the conventional cell."], "caution": "Some of these results are doubtful; see the notes after them.", "structure": {"origin_choice": 2, "cell": {"a": 8.376}, "sites": [["Zn", "8a", 0.125, 0.125, 0.125], [{"Ga": 0.75, "Rh": 0.25}, "16d", 0.5, 0.5, 0.5], ["O", "32e", 0.2613, 0.2613, 0.2613]], "relaxed_in": "r²SCAN", "starting_structure": "one between the relaxed ZnGa2O4 and ZnRh2O4, both begun in the structure of ZnGa2O4, which is a calculated one from the Materials Project"}, "values": {"band_gap_eV": 3.28, "band_gap_with_spin_orbit_eV": 3.27, "gap_type": null, "bowing_at_this_x_eV": null, "end_members_gaps_in_this_structure_eV": {"ZnGa2O4": 4.4, "ZnRh2O4": 2.91}, "mixing_energy_meV_per_atom": -8.3, "interaction_parameter_eV_per_shared_site": -0.154, "formation_energy_eV_per_atom": -1.804, "density_g_per_cm3": 6.45, "volume_Å3_per_atom": 10.49, "volume_above_vegards_law_percent": 0.0, "mean_nearest_neighbour_distances_Å": {"Ga–O": 1.99, "Rh–O": 2.04}}, "ground_state": {"method": "r²SCAN", "program": "dft", "energy_above_hull_meV_per_atom": 0}, "notes_on_the_results": {"notes": ["The valence top has only 14% of its weight near k = (0.56, 0.56, 0), unlike an end member's, so the gap counts as neither direct nor indirect. It may be narrower in a larger cell.", "The bowing has no value, since a band edge is unlike the end members'. Taken as they stand, the gaps would give 5.94 eV.", "That figure is of the gap from near k = (0.56, 0.56, 0) to Γ, which is 4.40 eV in ZnGa2O4 and 4.36 in ZnRh2O4.", "The structure is the supercell's average, in ZnGa2O4's symmetry, and the atoms lie up to 0.08 Å from its sites. A learned potential took the relaxation's first steps, and DFT finished it.", "The formation energy is relative to hcp Zn, α-Ga, fcc Rh and O₂ molecules."]}, "run_times": {"this_property": ["r²SCAN single point, 2 runs (14 atoms): 7 s (4×4×4 k-mesh, spin-polarised) and 8 s (7×7×7 k-mesh) on 4 vCPUs (Intel Xeon).", "r²SCAN relaxation (14 atoms, 4×4×4 k-mesh, 4 steps): 7 s on 4 vCPUs (Intel Xeon Platinum 8259CL).", "r²SCAN single point with band energies, 4 runs (14 atoms): from 5 s (2×2×2 k-mesh, bands at 4 k-points) to 9 s (4×4×4 k-mesh, bands at 9 k-points) on 4 vCPUs, summing to 26 s.", "r²SCAN single point with band energies (112 atoms, 1 k-point, bands at 26 k-points): 1.9 min on 16 vCPUs (Intel Xeon).", "The learned potential PET-MAD, first guess at the structure, which DFT may not use (14 atoms): 12 s on 4 vCPUs (AMD EPYC).", "r²SCAN single point, 4 runs (14 atoms): from 5 s (4×4×4 k-mesh) to 8 s (4×4×4 k-mesh, spin-polarised) on 4 vCPUs (AMD EPYC), summing to 25 s.", "r²SCAN relaxation (14 atoms, 4×4×4 k-mesh, 6 steps): 9 s on 4 vCPUs (AMD EPYC).", "r²SCAN relaxation (112 atoms, 2×2×2 k-mesh, 4 steps): 60 s on 16 vCPUs (AMD EPYC).", "r²SCAN single point with band energies, 3 runs (14 atoms, 4×4×4 k-mesh): from 7 s (bands at 17 k-points) to 9 s (bands at 32 k-points) on 4 vCPUs (AMD EPYC), summing to 24 s.", "The learned potential PET-MAD, relaxations of the shaken end members, with the choice of their supercell (112 atoms): 56 s on 4 vCPUs (AMD EPYC).", "HSE06 single point with band energies, 4 runs (14 atoms, bands at 4 k-points): from 16 s (2×2×2 k-mesh) to 72 s (4×4×4 k-mesh) on 16 vCPUs (Intel Xeon), summing to 2.3 min.", "icet and the learned potential PET-MAD, search for a special quasirandom structure, and its relaxation to start DFT from (112 atoms): 48 s on 4 vCPUs (AMD EPYC).", "r²SCAN+SOC single point with band energies, 2 runs (14 atoms, 2×2×2 k-mesh, bands at 4 k-points): 9 to 12 s each on 4 vCPUs (Intel Xeon).", "HSE06 single point with unfolded bands, 2 runs (112 atoms, 1 k-point): 12 min (bands at 1 k-point) and 22 min (bands at 3 k-points) on 16 vCPUs.", "Together these used 11 vCPU-hours.", "Its runs, timed or not, include those on its pure end members."]}}